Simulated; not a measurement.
{"formula": "Y3Pd12In", "space_group": "P4/mmm", "property": "electric field gradients and quadrupole couplings", "method": {"name": "r²SCAN", "program": "our DFT code", "known_error": "In our tests on 74 crystals, 83 quadrupole couplings of various elements lay typically 10% from the measured ones, and within 25% four times in five, though small ones can be far off."}, "notes": ["The gradients are for atoms at rest. Vzz is the tensor's principal value of largest size. A coupling is the size of eQVzz/h, for the isotope's tabulated quadrupole moment Q (Stone, IAEA, INDC(NDS)-0833, 2021). A site's number counts its element's sites in the structure's order.", "Spin–orbit coupling is left out, which can move the gradients at and beside In. In our tests it moved some heavy elements' by next to nothing, and Bi's in Bi₂Se₃ by over half."], "caution": "Some of these results are doubtful; see the notes after them.", "values": {"sites": {"Y1": {"Vzz_1e21_V_per_m2": -0.03}, "Y2": {"Vzz_1e21_V_per_m2": 0.14, "asymmetry": 0.0}, "Pd1": {"Vzz_1e21_V_per_m2": -10.3, "asymmetry": 0.0, "isotope": "105Pd", "quadrupole_coupling_size_MHz": 164, "highest_NQR_line_MHz": 49.3}, "Pd2": {"Vzz_1e21_V_per_m2": -4.64, "asymmetry": 0.0, "isotope": "105Pd", "quadrupole_coupling_size_MHz": 74.1, "highest_NQR_line_MHz": 22.2}, "Pd3": {"Vzz_1e21_V_per_m2": -11.3, "asymmetry": 0.0, "isotope": "105Pd", "quadrupole_coupling_size_MHz": 180, "highest_NQR_line_MHz": 53.9}, "Pd4": {"Vzz_1e21_V_per_m2": -10.4, "asymmetry": 0.13, "isotope": "105Pd", "quadrupole_coupling_size_MHz": 166, "highest_NQR_line_MHz": 49.6}, "Pd5": {"Vzz_1e21_V_per_m2": -7.34, "asymmetry": 0.02, "isotope": "105Pd", "quadrupole_coupling_size_MHz": 117, "highest_NQR_line_MHz": 35.2}, "In": {"Vzz_1e21_V_per_m2": -1.52, "asymmetry": 0.0, "Vzz_axis": "along c", "isotope": "115In", "quadrupole_coupling_size_MHz": 28.3, "highest_NQR_line_MHz": 4.72}}}, "structure": {"cell": {"a": 4.081, "c": 16.222}, "sites": [["Y", "1a", 0, 0, 0], ["Y", "2g", 0, 0, 0.254], ["Pd", "1c", 0.5, 0.5, 0], ["Pd", "1d", 0.5, 0.5, 0.5], ["Pd", "2h", 0.5, 0.5, 0.2529], ["Pd", "4i", 0, 0.5, 0.1264], ["Pd", "4i", 0, 0.5, 0.3803], ["In", "1b", 0, 0, 0.5]], "relaxed_in": "r²SCAN", "starting_structure": "a calculated one from the Alexandria database"}, "ground_state": {"method": "r²SCAN", "program": "our DFT code", "energy_above_hull_meV_per_atom": 8, "magnetic_order": "none"}, "notes_on_the_results": {"notes": ["By Löwdin's projections, In's p orbital along the axis of Vzz holds 0.68 electrons, and the two across it 0.63 each on average. These counts move charge from anions to cations, so they compare only between sites with like neighbours, and to about 0.03 electron. In our tests an imbalance of under 0.2 electron followed the gradient poorly.", "The gradient at Pd1, Pd2, Pd3, Pd4 and Pd5 is what is left of large parts that cancel. In our repeats of gradients over 0.3 × 10²¹ V/m² that passed our other checks, our DFT code's and VASP's sizes differed by over a quarter at 3 of 36 sites of Pd and 12 of 55 of Pt.", "At Y1, Y2, Pd1, Pd2, Pd3, Pd4 and Pd5, a coarser mesh of k-points may change the gradient by up to a quarter, or by 0.04 × 10²¹ V/m² where it is small.", "At Y1 the asymmetry comes out as 0.00. Only Vzz is given as a value, and it shows only that the gradient is near zero, since in a metal so small a one may be mostly the k-mesh's noise."]}, "run_times": {"this_property": ["Our DFT code, r²SCAN single point with electric field gradients (16 atoms, 676 k-points): 20 s on 16 vCPUs (Intel Xeon).", "Our DFT code, r²SCAN single point with electric field gradients (16 atoms, 324 k-points): 57 s on 4 vCPUs (Intel Xeon).", "Our DFT code, r²SCAN single point (16 atoms, 768 k-points): 50 s on 16 vCPUs (Intel Xeon).", "Together these used 22 vCPU-minutes."]}}